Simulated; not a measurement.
{"formula": "Ca(BH4)2", "space_group": "P4_2/m", "property": "spontaneous polarisation and its reversal", "method": {"name": "the symmetry of the structure as r²SCAN relaxed it, within 0.03 Å", "program": "dft", "known_error": "A shallow polar well can be lost in this method, as that of SbSI, a real ferroelectric, was in our tests."}, "notes": ["The remaining notes are on the crystal's structure and ground state.", "The gap in r²SCAN is typically 20 to 30% too narrow, by our tests."], "caution": "The crystal's structure or ground state is in some doubt; see the notes after the results.", "values": {"spontaneous_polarisation_μC_per_cm2": 0}, "structure": {"cell": {"a": 6.685, "c": 4.373}, "sites": [["Ca", "2c", 0, 0.5, 0], ["B", "4j", 0.2792, 0.1845, 0], ["H", "4j", 0.0982, 0.1734, 0], ["H", "4j", 0.3336, 0.0111, 0], ["H", "8k", 0.2733, 0.6599, 0.2742]], "relaxed_in": "r²SCAN", "starting_structure": "a calculated one from the Materials Project"}, "ground_state": {"method": "r²SCAN", "program": "dft", "energy_above_hull_meV_per_atom": 9, "magnetic_order": "none"}, "notes_on_the_results": {"notes": ["The polar starting structure relaxes into one that isn't polar, and so has nothing to reverse.", "The remaining notes are on the crystal's structure and ground state.", "The crystal's relaxation began in space group P4_2 with 22 atoms in the primitive cell, and ended within 0.03 Å of the higher symmetry of space group P4_2/m.", "The crystal lies 9 meV per atom above another structure of this formula, one from the Materials Project in space group Fddd."]}}